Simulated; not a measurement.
{"defect": "one of the stack's own Si–Si bonds", "passivant": "2 F", "place": "0.1 Å into the amorphous Si₄O₅N₂ from interface 2, Si(001) under Si₄O₅N₂", "stack": "Si₄O₅N₂ on Si(001)", "series": ["the passivants of one bond (at Si6–Si156, one of the stack's own Si–Si bonds) in a stack of Si₄O₅N₂ on Si(001), by the passivant"], "model": "The clean cell has 236 atoms and is 11.5 × 11.5 Å in the plane. It repeats 18 Å of Si and 11 Å of amorphous Si₄O₅N₂, with no vacuum. In the plane the Si has r²SCAN's lattice constant (a = 5.444 Å). The film is one small, fully bonded network of about 2.4 g/cm³, which stands in for the glass. The channel's atoms with one, two and three bonds to O or N number 4, 4 and 1 at interface 1, and 4, 5 and 3 at interface 2. The cell is one of 48 networks that were annealed by switching bonds under a model of springs, with six H atoms on chosen sorts of site. The learned potential PET-MAD relaxed the lowest, and r²SCAN chose among eight for a low energy, a clean gap, a small field in the channel and a usual density. The cell was aged until 47 anneals and pushes with PET-MAD proposed nothing that r²SCAN put 0.01 eV lower. r²SCAN then relaxed its atoms and its period. A real interface has many local structures, and this is only one.", "method": "Plane-wave PAW DFT in our DFT code, with waves that fade out about a cutoff of 510 eV and end at 561, the one k-point (¼, ¼, ¼) and 0.01 eV of Gaussian smearing. The meta-GGA r²SCAN and the screened hybrid HSE06 each relaxed all the atoms, at a fixed lattice. The learned potential PET-MAD, which knows no charge, relaxed 44 starts of the bare defect and 54 with the passivant, and proposed their forms. Rough neutral single points, and then the relaxed states' orbitals, suggested which charges could be stable with the Fermi level between about -1.6 and 2.7 eV on HSE06's scale below. No charge past ±4 was tried, nor past ±2 in a cell that differs from the clean one only by an O atom or an added H. r²SCAN relaxed the likeliest forms, and any that were built by rule, with the charge +2, +1, 0, −1 or −2 when bare and +2, +1 or 0 with the passivant. In each charge that the bare defect or the passivated one held, it also relaxed any new form among the lowest two that another learned potential found from those forms and 32 or more distortions. For the bare and the passivated defect that search had two rounds, whose starts and forms are counted together, repeats included. The second had more and other distortions, and handed up to twice as many forms to r²SCAN. HSE06 relaxed the lowest of them, and further starts. Each charge's lowest state was then solved again with a free spin and a search for lower electronic states. A charge counts only if it stays at the defect, and its periodic images are removed by this study's own solution of Komsa and Pasquarello's model for layered dielectrics. The single points are only of the charges that HSE06 holds. So small a cell can't show a shallow level. A layer's band edges are calculated apart, in the same functional on a k-mesh, and lined up by the potential at its inner atoms. They are the bulk material's, and lack a thin layer's confinement, though a monolayer's are those of the lone sheet. A crystal's have r²SCAN's shift from spin–orbit coupling, which nothing else has, and a glass's lie in the tails of its bands. No energy has vibrations or temperature.", "known_errors": "Against 10 measured activation energies of H₂'s reaction with dangling bonds and of the H's loss, with zero-point terms, HSE06 was 0.35 eV off on average (16% of their size). That missed our marks, but beat predicting no change between like cases. The others' mean misses were: HISS 0.36 eV (17%), r²SCAN 0.39 eV (18%). At the Si and Ge of a channel, its barriers counted from H₂ in the gas were on average 0.33 eV too low (21%), and its energies to free an H atom 0.48 eV too high (18%). Some of the measured barriers count from H₂ dissolved in the oxide, which could move that first error by 0.1 eV (6%) either way. Those are all in Si, SiGe, SiC or SiO₂, and no other material's, passivant's or step's energy was checked. r²SCAN's anharmonic X–H stretches were on average 2.6% from 12 measured ones, some of them on free surfaces. That failed our check, as it did no better between like cases than predicting no change. Against 10 measured levels of dangling bonds at Si and SiC under SiO₂, HSE06 was 0.58 eV off on average (28% of the gap). That failed our check, as it did no better between like cases than predicting no change. On Si its +1/0 levels were on average 0.31 eV too low (28%), and its 0/−1 levels 0.13 eV too high (12%). On SiC those of a C adatom over a second-layer C, which may not be the measured centre, were 2.01 eV too high (62%). Against 46 measured levels of main-group defects in bulk crystals, placed in the middle of such stacks' channels, HSE06 gave a value for 43, and was 0.13 eV off on average (7% of the gap). That missed our marks, but beat predicting no change between like cases. Against 24 measured levels of transition metals placed likewise, HSE06 was 0.18 eV off on average (13% of the gap). That passed our check. Against 9 measured levels in insulators, which are less surely assigned, HSE06 gave a value for 7, and was 0.54 eV off on average (8% of the insulator's calculated gap), mostly too low. That missed our marks, but beat predicting no change between like cases. Against 36 measured valence offsets at insulators, HSE06 was 0.73 eV off on average (36% of their size), mostly too low. That missed our marks, but beat predicting no change between like cases. HSE06's isotropic hyperfine couplings were a median of 22% from 9 measured ones. That missed our marks, but beat predicting no change between like cases. A 4×4 k-mesh moved r²SCAN's formation energies of seven defects by up to 0.03 eV (about 1%) in a stack on Si that is 12 Å wide, and a Si vacancy's by 0.18 eV (about 5%) in one of 11 Å. The search for forms had one round unless the method says two, and it can miss a lower one, above all in a glass. After one round, a harder search put some charge over 0.1 eV lower in r²SCAN in 18 of 70 random defects, by 0.55 eV on average (19% of those formation energies) and up to 1.3. After two, a third round did so in 8 of 50 others, by 0.47 eV on average (23% of those formation energies) and up to 1.0. A state with fewer than two unpaired electrons had our DFT code's light search for lower electronic states, and its standard one lowered none of 180 such states. In 139 defects, VASP's r²SCAN levels on the same structures differed by 0.02 eV on average (0.8% of the first layer's HSE06 gap). In 73 cases drawn at random, a wider search from another seed found a passivated form over 0.1 eV lower in r²SCAN for 21, by up to 3.44 eV (74% of its binding energy). In 69 cases, VASP's r²SCAN binding energy on the same structures differed by 0.03 eV on average (0.5%).", "notes": ["The lone interstitial: In HSE06's charge +1 it brings the new bonds Si75–F237 and Si84–F237. In HSE06's charge −1 it brings the new bond Si82–F237.", "Bare: In r²SCAN charge 0 lies 0.10 eV lower, by its relaxation alone, once the clean stack itself has rebonded, which isn't counted here.", "Bare: None of the other charges that were tried gave HSE06 a deep level in that range. This cell can't show a shallow level.", "Bare: The defect may have further levels in its own layer's wider gap, since a charge whose orbital lies in the bands of Si can't be kept on it here.", "With the passivant: The defect may have further levels in its own layer's wider gap, since a charge whose orbital lies in the bands of Si can't be kept on it here.", "With the passivant: At a level outside the gap of Si, one of the two charges would in time give its carrier to those bands. It stays at the defect here, since this thin cell's gap is wider or its own atoms hold it."], "conventions": "Edges, levels and orbitals count from each functional's own valence edge of Si, where that layer comes nearest to the bare defect, though a lone interstitial inside that layer counts from the edge at its own place. A built-in field makes that edge vary with depth, which moves any energy that changes the charge. A binding energy is what it takes to remove the passivant, and a reaction energy is negative where passivation gives energy off. An energy at an edge or at mid-gap has the Fermi level there in Si, and each defect in its lowest held charge. Atoms keep their numbers in the clean stack, added ones follow those, and z runs across the layers. Each near atom is at its periodic image nearest the defect, so a bond may cross the cell's edge. An IAO charge is an atom's charge in our DFT code's intrinsic atomic orbitals.", "band_edges_eV": {"HSE06": {"Si": {"valence": 0.0, "conduction": 1.13}, "amorphous Si₄O₅N₂": {"valence": -2.21, "conduction": 3.79}}, "HISS": {"Si": {"valence": 0.0, "conduction": 1.41}, "amorphous Si₄O₅N₂": {"valence": -2.55, "conduction": 4.31}}, "TASK": {"Si": {"valence": 0.0, "conduction": 1.0}, "amorphous Si₄O₅N₂": {"valence": -2.14, "conduction": 4.48}}, "r²SCAN": {"Si": {"valence": 0.0, "conduction": 0.76}, "amorphous Si₄O₅N₂": {"valence": -1.81, "conduction": 3.23}}, "G₀W₀ from HSE06, in the bulk crystal, on HSE06's scale, with no like correction to the defect's levels": {"known_error": "G₀W₀'s edges aren't shown to be better than the hybrids'. It has no vertex terms or vibrations, its gap of Si is 1.41 eV, or 26% over the 1.12 measured at room temperature, and a start from r²SCAN made seven crystals' gaps 6 to 15% narrower.", "Si": {"valence": -0.55, "conduction": 0.86}}}, "binding_energy_eV": {"against 2 free F atoms": {"with both in charge 0": {"HSE06": 8.38, "HISS": 8.55, "r²SCAN": 8.96}, "at the valence edge": {"HSE06": 8.38, "HISS": 8.55, "r²SCAN": 8.96}, "at mid-gap": {"HSE06": 8.38, "HISS": 8.55, "r²SCAN": 8.96}, "at the conduction edge": {"HSE06": 8.38, "HISS": 8.55, "r²SCAN": 8.96}}, "against 2 separate atoms of interstitial F, as found at one place 5.3 Å into the Si": {"at the valence edge, where HSE06 gives that the charge +1": {"HSE06": 1.59, "r²SCAN": 2.23}, "at mid-gap, where HSE06 gives that the charge +1": {"HSE06": 2.72, "r²SCAN": 2.99}, "at the conduction edge, where HSE06 gives that the charge −1": {"HSE06": 3.0, "r²SCAN": 3.36}}}, "reaction_energy_at_mid-gap_eV": {"exchanging atoms with F₂ molecules": {"HSE06": -6.83, "HISS": -7.26, "r²SCAN": -7.25}, "from 2 HF, giving off H₂": {"HSE06": -1.02, "HISS": -1.17, "r²SCAN": -1.61}}, "effect on the gap of Si": {"bare, it is neutral across the gap; with the passivant, it is neutral across the gap": ["HSE06", "HISS", "TASK", "r²SCAN"]}, "lowest_held_charges_as_the_Fermi_level_rises_through_that_gap": {"bare": {"HSE06": ["0"], "HISS": ["0"], "TASK": ["0"], "r²SCAN": ["0"]}, "passivated": {"HSE06": ["0"], "HISS": ["0"], "TASK": ["0"], "r²SCAN": ["0"]}}, "charge_transition_levels_eV": {"bare": "No deep level was found.", "passivated": {"+2/0": {"HSE06": -0.5, "HISS": -0.4, "TASK": -0.95, "r²SCAN": -0.74}}}, "agreement_of_the_functionals": {"spread_of_the_binding_energy_at_mid-gap": "0.58 eV, or 7% of HSE06's binding energy", "all_give_the_reaction_with_the_elements_one_sign": true}, "bare_at_mid-gap_in_HSE06": [{"charge": "0", "net_spin_moment_mu_B": 0, "atoms": [{"atom": "Si6", "bonds_angstrom": {"N142": 1.762, "Si156": 2.267, "Si15": 2.268, "Si14": 2.316}, "bond_angles_degrees": [95.4, 106.4, 109.7, 111.0, 111.0, 122.0], "iao_charge": 0.31, "iao_charge_in_the_clean_stack": 0.31}, {"atom": "Si156", "bonds_angstrom": {"O193": 1.614, "O220": 1.633, "N130": 1.757, "Si6": 2.267}, "bond_angles_degrees": [98.6, 104.7, 107.6, 110.8, 117.3, 118.1], "iao_charge": 1.38, "iao_charge_in_the_clean_stack": 1.38}], "distances_across_the_defect_angstrom": {"Si6–Si156": 2.27}, "largest_move_of_a_host_atom_angstrom": {"within 5 Å": 0.01, "beyond": 0.01}, "included_correction_for_periodic_images_eV": 0.0}], "passivated_in_HSE06": [{"charge": "+2", "net_spin_moment_mu_B": 0, "atoms": [{"atom": "F237", "bonds_angstrom": {"Si6": 1.583}, "iao_charge": -0.52}, {"atom": "F238", "bonds_angstrom": {"Si156": 1.577}, "iao_charge": -0.53}, {"atom": "Si6", "bonds_angstrom": {"F237": 1.583, "N142": 1.68, "O121": 1.818, "Si15": 2.457}, "bond_angles_degrees": [89.4, 92.2, 100.7, 107.7, 124.9, 143.9], "iao_charge": 1.29, "iao_charge_in_the_clean_stack": 0.31}, {"atom": "Si156", "bonds_angstrom": {"F238": 1.577, "O220": 1.617, "O193": 1.621, "N130": 1.751}, "bond_angles_degrees": [105.3, 105.4, 105.4, 109.9, 110.5, 119.6], "iao_charge": 1.79, "iao_charge_in_the_clean_stack": 1.38}, {"atom": "Si14", "bonds_angstrom": {"O121": 1.775, "O120": 1.787, "Si26": 2.311, "Si23": 2.318}, "bond_angles_degrees": [80.8, 98.1, 109.2, 114.8, 121.3, 123.9], "iao_charge": 0.82, "iao_charge_in_the_clean_stack": 0.51}], "distances_across_the_defect_angstrom": {"Si6–Si156": 3.6}, "new_bonds_angstrom": {"Si6–O121": 1.82, "Si6–F237": 1.58, "Si14–O120": 1.79, "Si156–F238": 1.58}, "broken_bonds_angstrom": {"Si6–Si14": 2.94, "Si6–Si156": 3.6}, "largest_move_of_a_host_atom_angstrom": {"within 5 Å": 1.22, "beyond": 0.22}, "included_correction_for_periodic_images_eV": 0.19}, {"charge": "0", "net_spin_moment_mu_B": 0, "atoms": [{"atom": "F237", "bonds_angstrom": {"Si156": 1.589}, "iao_charge": -0.54}, {"atom": "F238", "bonds_angstrom": {"Si6": 1.613}, "iao_charge": -0.53}, {"atom": "Si6", "bonds_angstrom": {"F238": 1.613, "N142": 1.735, "Si15": 2.258, "Si14": 2.281}, "bond_angles_degrees": [92.0, 102.6, 108.9, 110.3, 119.1, 119.3], "iao_charge": 0.97, "iao_charge_in_the_clean_stack": 0.31}, {"atom": "Si156", "bonds_angstrom": {"F237": 1.589, "O220": 1.616, "O193": 1.623, "N130": 1.746}, "bond_angles_degrees": [103.3, 103.9, 107.0, 107.6, 112.1, 121.3], "iao_charge": 1.78, "iao_charge_in_the_clean_stack": 1.38}], "distances_across_the_defect_angstrom": {"Si6–Si156": 3.63}, "new_bonds_angstrom": {"Si6–F238": 1.61, "Si156–F237": 1.59}, "broken_bonds_angstrom": {"Si6–Si156": 3.63}, "largest_move_of_a_host_atom_angstrom": {"within 5 Å": 1.17, "beyond": 0.15}, "included_correction_for_periodic_images_eV": 0.0, "near_atoms_angstrom": {"Si156": [0.51, -0.09, -0.97], "F238": [-0.06, 0.35, 1.35], "O220": [0.12, -1.57, -0.45], "N130": [-0.9, 0.91, -1.21], "O193": [1.77, 0.42, -0.09], "Si6": [-1.49, 0.1, 2.06], "F237": [1.05, -0.35, -2.44], "Si181": [-2.57, 0.5, -0.87], "N142": [-2.74, 0.23, 0.86], "Si7": [2.63, 0.45, 1.33], "Si153": [-0.37, 2.45, -1.75], "Si177": [-0.24, -2.95, -1.22], "O221": [0.2, 3.27, -0.46], "O121": [-1.53, 2.7, 1.7], "N145": [0.99, 2.3, -2.77], "O198": [-1.22, -2.6, -2.48], "Si15": [-1.18, -1.87, 3.12], "H146": [1.0, 1.64, -3.53], "Si14": [-1.33, 2.04, 3.24], "O236": [3.15, -1.92, -2.23], "Si1": [-4.34, 0.26, 1.59], "Si25": [-2.98, -1.55, 4.6], "O189": [1.88, -1.12, -5.44]}}], "higher_forms_with_the_passivant": {"charge +2": {"r²SCAN": [{"eV_higher": 0.07, "net_spin_moment_mu_B": 0, "new_bonds_angstrom": {"Si6–O220": 1.9, "Si6–F237": 1.61, "Si14–O120": 1.82, "Si156–F238": 1.57}, "broken_bonds_angstrom": {"Si6–Si14": 3.87, "Si6–Si156": 2.9}}, {"eV_higher": 0.11, "net_spin_moment_mu_B": 0, "new_bonds_angstrom": {"Si6–F237": 1.58, "Si14–O120": 1.81, "Si156–F238": 1.57}, "broken_bonds_angstrom": {"Si6–Si14": 3.58, "Si6–Si156": 3.25}}]}, "charge 0": {"r²SCAN": [{"eV_higher": 0.34, "net_spin_moment_mu_B": 0, "new_bonds_angstrom": {"Si6–F238": 1.66, "Si156–F237": 1.6, "Si156–F238": 1.98}, "broken_bonds_angstrom": {"Si6–Si156": 3.32}}, {"eV_higher": 0.67, "net_spin_moment_mu_B": 0, "new_bonds_angstrom": {"Si6–O121": 1.61, "Si6–F237": 1.61, "Si14–Si15": 2.59, "Si156–F238": 1.59}, "broken_bonds_angstrom": {"Si6–Si15": 3.3, "Si6–Si156": 3.59, "Si14–O121": 3.28}}, {"eV_higher": 0.86, "net_spin_moment_mu_B": 0, "new_bonds_angstrom": {"Si6–F237": 1.81, "Si14–O120": 2.11, "Si14–F237": 1.77, "Si156–F238": 1.64}, "broken_bonds_angstrom": {"Si6–Si14": 3.31}}, {"eV_higher": 1.4, "net_spin_moment_mu_B": 0, "new_bonds_angstrom": {"Si6–F238": 1.68, "Si156–F237": 1.58}, "broken_bonds_angstrom": {"Si6–Si156": 3.43}}]}}, "charges_tried_and_not_held_with_the_passivant": {"HSE06": {"+1": "a hole lay in the stack's own filled states, wholly or in part"}, "r²SCAN": {"+1": "a hole lay in the stack's own filled states, wholly or in part"}}, "run_times": ["r²SCAN relaxation in our DFT code, 40 runs (236 to 237 atoms): 56 to 497 s each on 16 vCPUs (AMD EPYC, AMD EPYC 9755, Intel Xeon, Intel Xeon 6975P-C).", "search of the defect's forms with the learned potential PET-MAD, 6 runs (236 to 238 atoms): 244 to 412 s each on 16 vCPUs (AMD EPYC, Intel Xeon).", "r²SCAN single point with a search for lower states in our DFT code, 7 runs (236 to 237 atoms): 93 to 449 s each on 16 vCPUs (AMD EPYC, AMD EPYC 9755, Intel Xeon).", "r²SCAN rough single points on the proposed forms in our DFT code, 17 runs (236 to 238 atoms): 21 to 381 s each on 16 vCPUs (AMD EPYC, AMD EPYC 9755, Intel Xeon, Intel Xeon 6975P-C).", "relaxations with a learned potential, and not DFT, 16 runs (236 to 238 atoms): 4 to 14 s each on one shared H100.", "HSE06 relaxation in our DFT code, 9 runs (236 to 237 atoms): 197 to 3,247 s each on 16 vCPUs (AMD EPYC, Intel Xeon).", "HSE06 single point with a search for lower states in our DFT code (236 atoms): 29 s on one H200.", "HSE06 single point with a search for lower states in our DFT code, 4 runs (236 to 237 atoms): 646 to 1,071 s each on 32 vCPUs (Intel Xeon).", "HISS single point with a search for lower states in our DFT code, 2 runs (236 atoms): 44 to 48 s each on one H200.", "TASK single point with a search for lower states in our DFT code, 2 runs (236 atoms): 90 s each on 16 vCPUs (AMD EPYC).", "r²SCAN relaxation in our DFT code, 19 runs (236 to 238 atoms): 11 to 22 s each on one H100.", "r²SCAN single point with a search for lower states in our DFT code, 3 runs (238 atoms): 11 to 14 s each on one H100.", "HSE06 relaxation in our DFT code, 4 runs (238 atoms): 14 to 34 s each on one H100.", "HSE06 single point with a search for lower states in our DFT code, 2 runs (238 atoms): 30 to 31 s each on one H100.", "HISS single point with a search for lower states in our DFT code, 2 runs (238 atoms): 45 to 46 s each on one H100.", "TASK single point with a search for lower states in our DFT code, 2 runs (238 atoms): 11 to 12 s each on one H100."]}